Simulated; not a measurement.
{"formula": "Cs2RuF6", "space_group": "I4/mmm", "property": "Mössbauer parameters", "of": {"nucleus": "99Ru"}, "method": {"name": "r²SCAN", "program": "dft", "known_error": "In our tests its isomer shifts missed 11 measured ones by 0.06 mm/s on average, of a range of 1.9."}, "notes": ["The parameters are for atoms at rest. Velocities are for the γ ray of 89.4 keV. The coupling is eQVzz, for the excited level's tabulated quadrupole moment Q of +231 mb (Stone, IAEA, INDC(NDS)-0833, 2021).", "The hyperfine field rests on the calculated magnetic order, leaves out its orbital and dipolar parts, which can be as large, and isn't given as a value. In our tests on two oxides, with parallel spins, it was 0.9 and 2.9 times the measured one.", "The isomer shift is against Ru metal, from the density at the nucleus by a straight line that is fitted to the measured shifts of 11 sites. Four of those are complex ions, which we calculated in salts of our own choice. We haven't compared this nucleus's calculated couplings with measured ones.", "The gradients are those of the magnetic state, whose order, uneven filling of the orbitals or slight distortion can give a site a gradient or an asymmetry that the structure's symmetry forbids.", "The gradient at Ru depends on how its open d shell is filled, which spin–orbit coupling, left out here, can change. In our tests on four salts of Fe with nearly degenerate d orbitals, the splittings were mostly 1.6 to 3 times too large.", "The remaining notes are on the crystal's structure and ground state.", "r²SCAN can choose the wrong magnetic order, or give one to a crystal that really has none."], "caution": "The crystal's structure or ground state is in some doubt; see the notes after the results.", "structure": {"cell": {"a": 6.498, "c": 8.734}, "sites": [["Cs", "4d", 0, 0.5, 0.25], ["Ru", "2a", 0, 0, 0], ["F", "4e", 0, 0, 0.2166], ["F", "8h", 0.2119, 0.2119, 0]], "relaxed_in": "r²SCAN", "starting_structure": "a calculated one from the Alexandria database"}, "values": {"sites": {"Ru": {"isomer_shift_mm_per_s": -0.31, "quadrupole_coupling_mm_per_s": 1.77, "Vzz_1e21_V_per_m2": 22.8, "asymmetry": 0.15, "Vzz_axis": "at 12° to its shortest bond (to F)", "contact_hyperfine_field_T": null}}}, "ground_state": {"method": "r²SCAN", "program": "dft", "energy_above_hull_meV_per_atom": 0, "magnetic_order": "antiferromagnetic", "kind_of_order_is_decided_in_this_method": false}, "notes_on_the_results": {"notes": ["At Ru the calculation gives a contact hyperfine field of size 42.2 T.", "By Löwdin's projections, Ru's d orbitals hold 5.90 electrons, and dxy + dx²−y² − (dxz + dyz)/2 − dz² is +0.72, with z along the axis of Vzz. These counts move charge from anions to cations, so they compare only between sites with like neighbours, and to about 0.03 electron. A positive imbalance makes Vzz more positive, but uneven p orbitals, which aren't counted, often outweigh it.", "The remaining notes are on the crystal's structure and ground state.", "The crystal's relaxation began in space group Fm-3m with 9 atoms in the primitive cell, and didn't keep that symmetry.", "The magnetic order is undecided, since the lowest states are too close to rank with confidence.", "Without a U, the gap in r²SCAN of a compound with moments on an open d shell can be several times too narrow.", "The ground state leaves out spin–orbit coupling, which is strong on Ru, and can change or remove the moments, and with them the order and any gap."]}, "run_times": {"this_property": ["r²SCAN single point with electric field gradients (36 atoms, 72 k-points, spin-polarised): 44 s on 16 vCPUs (AMD EPYC).", "r²SCAN single point (36 atoms, 72 k-points, spin-polarised): 67 s on 16 vCPUs (AMD EPYC).", "Together these used 30 vCPU-minutes."]}}